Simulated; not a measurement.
{"series": "Crystals in P-62m with 3 Al, 3 Y and 1+2 X in the primitive cell: Hall coefficients", "what_changes": "the element X, and at times its site or the structure's type", "about": "These values are gathered from the members' own records, and the series may have further members that aren't given here. A pair of members is compared in the methods that have both. The methods disagree on it if two put it in opposite orders, each by more than any stated margin, and it's otherwise too close to tell if one is within that margin. Signs are counted likewise. A percentage is null where the mean size is within the margin. Agreement between methods doesn't show that they're right.", "quantities": [{"quantity": "the mean weak-field Hall coefficient at 295 K, for equal mean free paths, in 1e-10 m³/C", "methods_and_checks": ["Plane-wave PAW DFT, on perfect crystals at zero pressure, some of which may really be disordered, or stable only at another pressure or temperature. The main method is r²SCAN. Every method takes the main one's 0 K lattice. The transport is semiclassical, and the scattering isn't calculated: all states are assumed to have equal paths. The mean is a third of the Hall tensor's trace, and is negative for electrons. Our Hall coefficients missed their lab check, which was fixed beforehand for equal paths. In 15 nonmagnetic compounds at room temperature, two of them silicides and none an aluminide, the main method's differed from the measured ones by a median 59%, with one sign wrong, and 5 of 14 elements' signs were wrong too. For equal times the compounds' differed by 57%, with no sign wrong. With the phonons' own scattering they differed by 39%, with no sign wrong, in the 14 that gave a value. Most of the measurements are of films or were read off figures, and three doubtful ones were left out. Other studies of three of our worst misses, which we looked for only afterwards, differ from those used by up to tenfold and lie nearer to ours, so these figures may overstate our errors up to twofold."], "members": [{"member": "YNiAl (P-62m)", "note": "In HSE06 the program warned of a possible lower state, with a gap or unpaired spins, though true metals can get that warning too. None was searched for. For a field along at least one axis, the Hall coefficient's sign depends on the scattering. In r²SCAN its bands' parts of the mean Hall coefficient for equal paths nearly cancel, so unequal scattering could change even its sign. In r²SCAN its ρλ differs 2.3-fold between directions, so a polycrystal's Hall coefficient can lie far from this mean. In r²SCAN and PBEsol the Hall tensor's terms change sharply with energy, which our row of energies may not resolve, so at 295 K it may be 10% off or more.", "r²SCAN": 0.397, "PBEsol": 0.486, "LAK": 0.374, "HSE06": 0.781, "r²SCAN with spin–orbit coupling": 0.441}, {"member": "YCuAl (P-62m)", "note": "In HSE06 the program warned of a possible lower state, with a gap or unpaired spins, though true metals can get that warning too. None was searched for.", "r²SCAN": 1.16, "PBEsol": 1.15, "LAK": 1.38, "HSE06": 1.19, "r²SCAN with spin–orbit coupling": 1.14}, {"member": "YPdAl (P-62m)", "note": "In HSE06 the program warned of a possible lower state, with a gap or unpaired spins, though true metals can get that warning too. None was searched for. At 0 K, finer settings move r²SCAN's Hall tensor for equal paths by over 5% of its largest component. In r²SCAN its bands' parts of the mean Hall coefficient for equal paths nearly cancel, so unequal scattering could change even its sign. In r²SCAN its ρλ differs 2.3-fold between directions, so a polycrystal's Hall coefficient can lie far from this mean. In r²SCAN, PBEsol, LAK and r²SCAN with spin–orbit coupling the Hall tensor's terms change sharply with energy, which our row of energies may not resolve, so at 295 K it may be 10% off or more.", "r²SCAN": 0.468, "PBEsol": 0.653, "LAK": 0.318, "HSE06": 0.763, "r²SCAN with spin–orbit coupling": 0.663}], "agreement": {"margin": 0.05, "all methods": {"on_each_member's_sign": {"agree": 3, "disagree": 0}, "on_each_pair's_order": {"agree": 2, "disagree": 1}}, "PBEsol against r²SCAN": {"on_each_member's_sign": {"agree": 3, "disagree": 0}, "on_each_pair's_order": {"agree": 3, "disagree": 0}, "mean_difference": 0.088, "mean_absolute_difference_as_percent_of_the_mean_size": 14.0, "mean_absolute_difference_in_changes_between_members_as_percent_of_their_mean_size": 25.6}, "LAK against r²SCAN": {"on_each_member's_sign": {"agree": 3, "disagree": 0}, "on_each_pair's_order": {"agree": 2, "disagree": 1}, "mean_difference": 0.0157, "mean_absolute_difference_as_percent_of_the_mean_size": 19.4, "mean_absolute_difference_in_changes_between_members_as_percent_of_their_mean_size": 48.5}, "HSE06 against r²SCAN": {"on_each_member's_sign": {"agree": 3, "disagree": 0}, "on_each_pair's_order": {"agree": 2, "disagree": 0, "too_close_to_tell": 1}, "mean_difference": 0.236, "mean_absolute_difference_as_percent_of_the_mean_size": 35.0, "mean_absolute_difference_in_changes_between_members_as_percent_of_their_mean_size": 46.4}, "r²SCAN with spin–orbit coupling against r²SCAN": {"on_each_member's_sign": {"agree": 3, "disagree": 0}, "on_each_pair's_order": {"agree": 3, "disagree": 0}, "mean_difference": 0.073, "mean_absolute_difference_as_percent_of_the_mean_size": 12.8, "mean_absolute_difference_in_changes_between_members_as_percent_of_their_mean_size": 28.2}}}, {"quantity": "the mean weak-field Hall coefficient at 295 K, for equal relaxation times, in 1e-10 m³/C", "methods_and_checks": ["Plane-wave PAW DFT, on perfect crystals at zero pressure, some of which may really be disordered, or stable only at another pressure or temperature. The main method is r²SCAN. Every method takes the main one's 0 K lattice. The transport is semiclassical, and the scattering isn't calculated: all states are assumed to have equal times. The mean is a third of the Hall tensor's trace, and is negative for electrons. Our Hall coefficients missed their lab check, which was fixed beforehand for equal paths. In 15 nonmagnetic compounds at room temperature, two of them silicides and none an aluminide, the main method's differed from the measured ones by a median 59%, with one sign wrong, and 5 of 14 elements' signs were wrong too. For equal times the compounds' differed by 57%, with no sign wrong. With the phonons' own scattering they differed by 39%, with no sign wrong, in the 14 that gave a value. Most of the measurements are of films or were read off figures, and three doubtful ones were left out. Other studies of three of our worst misses, which we looked for only afterwards, differ from those used by up to tenfold and lie nearer to ours, so these figures may overstate our errors up to twofold."], "members": [{"member": "YNiAl (P-62m)", "note": "In HSE06 the program warned of a possible lower state, with a gap or unpaired spins, though true metals can get that warning too. None was searched for. For a field along at least one axis, the Hall coefficient's sign depends on the scattering. In r²SCAN its bands' parts of the mean Hall coefficient for equal paths nearly cancel, so unequal scattering could change even its sign. In r²SCAN its ρλ differs 2.3-fold between directions, so a polycrystal's Hall coefficient can lie far from this mean. In r²SCAN and PBEsol the Hall tensor's terms change sharply with energy, which our row of energies may not resolve, so at 295 K it may be 10% off or more.", "r²SCAN": 1.57, "PBEsol": 1.96, "LAK": 1.34, "HSE06": 1.61, "r²SCAN with spin–orbit coupling": 1.63}, {"member": "YCuAl (P-62m)", "note": "In HSE06 the program warned of a possible lower state, with a gap or unpaired spins, though true metals can get that warning too. None was searched for.", "r²SCAN": 2.73, "PBEsol": 3.46, "LAK": 2.92, "HSE06": 2.72, "r²SCAN with spin–orbit coupling": 2.74}, {"member": "YPdAl (P-62m)", "note": "In HSE06 the program warned of a possible lower state, with a gap or unpaired spins, though true metals can get that warning too. None was searched for. At 0 K, finer settings move r²SCAN's Hall tensor for equal paths by over 5% of its largest component. In r²SCAN its bands' parts of the mean Hall coefficient for equal paths nearly cancel, so unequal scattering could change even its sign. In r²SCAN its ρλ differs 2.3-fold between directions, so a polycrystal's Hall coefficient can lie far from this mean. In r²SCAN, PBEsol, LAK and r²SCAN with spin–orbit coupling the Hall tensor's terms change sharply with energy, which our row of energies may not resolve, so at 295 K it may be 10% off or more.", "r²SCAN": 1.58, "PBEsol": 1.99, "LAK": 1.37, "HSE06": 1.59, "r²SCAN with spin–orbit coupling": 1.71}], "agreement": {"margin": 0.05, "all methods": {"on_each_member's_sign": {"agree": 3, "disagree": 0}, "on_each_pair's_order": {"agree": 2, "disagree": 0, "too_close_to_tell": 1}}, "PBEsol against r²SCAN": {"on_each_member's_sign": {"agree": 3, "disagree": 0}, "on_each_pair's_order": {"agree": 2, "disagree": 0, "too_close_to_tell": 1}, "mean_difference": 0.51, "mean_absolute_difference_as_percent_of_the_mean_size": 26.0, "mean_absolute_difference_in_changes_between_members_as_percent_of_their_mean_size": 29.3}, "LAK against r²SCAN": {"on_each_member's_sign": {"agree": 3, "disagree": 0}, "on_each_pair's_order": {"agree": 2, "disagree": 0, "too_close_to_tell": 1}, "mean_difference": -0.0833, "mean_absolute_difference_as_percent_of_the_mean_size": 10.7, "mean_absolute_difference_in_changes_between_members_as_percent_of_their_mean_size": 36.2}, "HSE06 against r²SCAN": {"on_each_member's_sign": {"agree": 3, "disagree": 0}, "on_each_pair's_order": {"agree": 2, "disagree": 0, "too_close_to_tell": 1}, "mean_difference": 0.0133, "mean_absolute_difference_as_percent_of_the_mean_size": 1.0, "mean_absolute_difference_in_changes_between_members_as_percent_of_their_mean_size": 4.3}, "r²SCAN with spin–orbit coupling against r²SCAN": {"on_each_member's_sign": {"agree": 3, "disagree": 0}, "on_each_pair's_order": {"agree": 2, "disagree": 0, "too_close_to_tell": 1}, "mean_difference": 0.0667, "mean_absolute_difference_as_percent_of_the_mean_size": 3.4, "mean_absolute_difference_in_changes_between_members_as_percent_of_their_mean_size": 10.3}}}, {"quantity": "the transverse magnetoresistance at 295 K, in 10 T and for a path of 10 nm, in %", "methods_and_checks": ["Plane-wave PAW DFT, on perfect crystals at zero pressure, some of which may really be disordered, or stable only at another pressure or temperature. The main method is r²SCAN. Every method takes the main one's 0 K lattice. The transport is semiclassical, and the scattering isn't calculated: all states are assumed to have equal paths. It's a mean over three axes at right angles, and has no lab check."], "members": [{"member": "YNiAl (P-62m)", "note": "In HSE06 the program warned of a possible lower state, with a gap or unpaired spins, though true metals can get that warning too. None was searched for.", "r²SCAN": 2.2, "PBEsol": 2.0, "LAK": 2.4, "HSE06": 1.9, "r²SCAN with spin–orbit coupling": 2.2}, {"member": "YCuAl (P-62m)", "note": "In HSE06 the program warned of a possible lower state, with a gap or unpaired spins, though true metals can get that warning too. None was searched for.", "r²SCAN": 2.7, "PBEsol": 2.7, "LAK": 2.5, "HSE06": 2.5, "r²SCAN with spin–orbit coupling": 2.6}, {"member": "YPdAl (P-62m)", "note": "In HSE06 the program warned of a possible lower state, with a gap or unpaired spins, though true metals can get that warning too. None was searched for.", "r²SCAN": 2.7, "PBEsol": 2.5, "LAK": 2.7, "HSE06": 2.7, "r²SCAN with spin–orbit coupling": 2.6}], "agreement": {"margin": 0.01, "all methods": {"on_each_member's_sign": {"agree": 3, "disagree": 0}, "on_each_pair's_order": {"agree": 2, "disagree": 1}}, "PBEsol against r²SCAN": {"on_each_member's_sign": {"agree": 3, "disagree": 0}, "on_each_pair's_order": {"agree": 2, "disagree": 0, "too_close_to_tell": 1}, "mean_difference": -0.133, "mean_absolute_difference_as_percent_of_the_mean_size": 5.3, "mean_absolute_difference_in_changes_between_members_as_percent_of_their_mean_size": 40.0}, "LAK against r²SCAN": {"on_each_member's_sign": {"agree": 3, "disagree": 0}, "on_each_pair's_order": {"agree": 2, "disagree": 0, "too_close_to_tell": 1}, "mean_difference": 0.0, "mean_absolute_difference_as_percent_of_the_mean_size": 5.3, "mean_absolute_difference_in_changes_between_members_as_percent_of_their_mean_size": 80.0}, "HSE06 against r²SCAN": {"on_each_member's_sign": {"agree": 3, "disagree": 0}, "on_each_pair's_order": {"agree": 2, "disagree": 0, "too_close_to_tell": 1}, "mean_difference": -0.167, "mean_absolute_difference_as_percent_of_the_mean_size": 6.6, "mean_absolute_difference_in_changes_between_members_as_percent_of_their_mean_size": 60.0}, "r²SCAN with spin–orbit coupling against r²SCAN": {"on_each_member's_sign": {"agree": 3, "disagree": 0}, "on_each_pair's_order": {"agree": 2, "disagree": 0, "too_close_to_tell": 1}, "mean_difference": -0.0667, "mean_absolute_difference_as_percent_of_the_mean_size": 2.6, "mean_absolute_difference_in_changes_between_members_as_percent_of_their_mean_size": 20.0}}}]}